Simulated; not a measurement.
{"formula": "In2F3", "space_group": "P-1", "property": "relaxed structure and formation energy", "method": {"name": "r²SCAN", "program": "dft", "known_error": "On oxides and halides in our tests, it missed measured formation enthalpies by 0.07 eV per atom and volumes by 1% on average. Its competing phases and elements may have used any of our builds. Put on one zero, their energies agreed within 0.13 meV per atom in nine of ten, but about one magnetic run in fifty ended in another state."}, "notes": ["DFT took every step of the relaxation. No distortion of lower symmetry was looked for, except any that an order of spins or orbitals brings, so the crystal may be unstable against one.", "The hull is built from a list of measured and predicted phases of these elements, in the same method. Most of those were relaxed by a learned potential and then loosely by DFT, which in a few left the potential's cell as it was.", "A label such as In1 counts that element's sites, in the structure's order.", "The formation energy is relative to tetragonal In and F₂ molecules."], "caution": "Some of these results are doubtful; see the notes after them.", "structure": {"cell": {"a": 4.383, "b": 5.895, "c": 7.758, "alpha": 103.74, "beta": 103.54, "gamma": 100.71}, "sites": [["In", "2i", 0.0661, 0.0866, 0.2376], ["In", "2i", 0.324, 0.4244, 0.8134], ["F", "2i", 0.1342, 0.4648, 0.2207], ["F", "2i", 0.2344, 0.252, 0.5333], ["F", "2i", 0.4051, 0.7699, 0.7502]], "relaxed_in": "r²SCAN", "before_relaxation": {"source": "a calculated one from the Alexandria database", "space_group": "P-1", "cell": {"a": 4.52, "b": 6.005, "c": 7.89, "alpha": 104.96, "beta": 102.76, "gamma": 100.99}, "sites": [["In", "2i", 0.0572, 0.082, 0.2351], ["In", "2i", 0.3293, 0.4344, 0.8143], ["F", "2i", 0.1252, 0.4632, 0.2148], ["F", "2i", 0.2327, 0.2495, 0.535], ["F", "2i", 0.4189, 0.7795, 0.762]]}}, "values": {"formation_energy_eV_per_atom": -2.223, "energy_above_hull_meV_per_atom": 25, "cohesive_energy_eV_per_atom": 3.71, "band_gap_eV": 0.47, "gap_is_direct": false, "least_direct_gap_eV": 1.11, "density_g_per_cm3": 5.2, "volume_Å3_per_atom": 18.3, "magnetic_order": "none", "dimensions_of_bonding": 3, "is_polar": false, "nearest_neighbours_Å": {"In–F": 2.08}, "neighbours": {"In1": "4 F at 2.15 to 2.39 Å and 1 In at 3.06 Å [InF₄, all to one side, with angles of 68 to 139°]", "In2": "4 F at 2.08 to 2.44 Å and 2 In at 2.78 and 3.06 Å [InF₄, all to one side, with angles of 70 to 142°]", "F1": "3 In (1 at 2.20, 1 at 2.23 and 1 at 2.44 Å)", "F2": "2 In at 2.08 and 2.15 Å (171° apart)", "F3": "3 In (1 at 2.19, 1 at 2.29 and 1 at 2.39 Å)"}, "lowest_mixture_of_other_formulas": [{"formula": "InF2", "space_group": "C2/c", "share_of_atoms": 0.9, "formation_energy_eV_per_atom": -2.498, "structure_is_from": "Alexandria"}, {"formula": "In", "share_of_atoms": 0.1}], "energy_above_that_mixture_meV_per_atom": 25}, "notes_on_the_results": {"notes": ["With a gap as narrow as this crystal's, r²SCAN can put the wrong valley lowest, as it does in Ge.", "Through its 4 F, each In shares edges with 2 In, and corners with 3 In (In–F–In 139 to 171°).", "Another structure of this formula, one from Alexandria in space group C2/m, lies 24 meV per atom below the crystal. That structure has a formation energy of −2.248 eV per atom and 18.0 Å³ per atom, and is listed with 10 atoms in its primitive cell. On its own mesh of k-points, that structure's gap is 1.4 eV in r²SCAN.", "No moments survive from a start with parallel spins.", "The band gap is indirect, from the zone-boundary point k = (0.5, 0, 0) to the zone-boundary point k = (0, 0.5, −0.5). The least direct gap lies at the zone-boundary point k = (0, 0.5, −0.5). Here k is in the reciprocal axes of the conventional cell.", "In r²SCAN, a gap as narrow as this crystal's is often half the real one, or less."]}, "run_times": {"relaxation_and_ground_state": ["The learned potential PET-MAD, first guess at the structure, which DFT may not use (10 atoms): 19 s on 4 vCPUs (AMD EPYC).", "r²SCAN single point, 2 runs (10 atoms, spin-polarised): 14 s (54 k-points) and 18 s (60 k-points) on 4 vCPUs (AMD EPYC).", "r²SCAN single point (10 atoms, 240 k-points): 7 s on 16 vCPUs (AMD EPYC).", "r²SCAN relaxation, 5 runs (10 atoms): from 10 s (54 k-points, 7 steps) to 17 s (120 k-points, 9 steps) on 16 vCPUs (AMD EPYC), summing to 64 s.", "r²SCAN single point with band energies, 2 runs (10 atoms, 140 k-points): 8 s (bands at 29 k-points) and 13 s (bands at 348 k-points) on 16 vCPUs (AMD EPYC).", "Together these used 28 vCPU-minutes."]}}